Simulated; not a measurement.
{"formula": "Ta2C", "space_group": "P-3m1", "property": "relaxed structure and ground state", "method": {"name": "PBE", "program": "dft", "in_general": "The crystal is relaxed with density functional theory in a plane-wave PAW code, using PBE, a GGA functional, with spin. DFT starts from a learned potential's guess (PET-MAD or PET-OMat) where that lies near the starting structure, and from the starting structure too where the guess goes far. A few collinear magnetic orders are tried wherever a moment survives, and the relaxation keeps the starting symmetry unless such an order lowers it. All this is at 0 K, for perfectly ordered crystals, without zero-point energy, spin–orbit coupling, a Hubbard U or long-range dispersion forces."}, "structure": {"cell": {"a": 3.122, "c": 4.962}, "sites": [["Ta", "2d", "1/3", "2/3", 0.2527], ["C", "1a", 0, 0, 0]], "relaxed_in": "PBE", "starting_structure": "a measured one from the Crystallography Open Database", "before_relaxation": {"space_group": "P-3m1", "cell": {"a": 3.106, "c": 4.946}, "sites": [["Ta", "2d", "1/3", "2/3", 0.252], ["C", "1a", 0, 0, 0]]}}, "values": {"volume_Å3_per_atom": 13.96, "density_g_per_cm3": 14.83, "formation_energy_eV_per_atom": -0.617, "band_gap_eV": 0.0, "magnetic_order": "none"}, "measured": ["Measured at an unlisted temperature: a = 3.106 Å and c = 4.946 Å (Zeitschrift für Kristallographie - New Crystal Structures 216, 329, 2001; COD 8101059). The relaxed volume is 1.4% larger. In the measured cell, the relaxed fractional coordinates put every atom within 0.01 Å of its measured place."], "notes_on_the_results": {"notes": ["Relaxed Ta₂C: space group P-3m1, 3 atoms in the primitive cell, 13.96 Å³ per atom, 14.83 g/cm³", "Neighbours: Ta has 3 C at 2.20 Å and 12 Ta (3 at 3.04, 3 at 3.09 and 6 at 3.12 Å). C has 6 Ta at 2.20 Å [CTa₆ octahedron].", "Formation energy: −0.617 eV per atom, from bcc Ta (space group Im-3m) and graphite (space group P6_3/mmc).", "Magnetism: no moments. No lower state came from starting with parallel spins.", "Band gap (PBE): none, so it is a metal. Its electrons could fill whole bands, but these overlap the next by at least 0.77 eV. The density of states at the Fermi level, averaged over about 0.1 eV, is 0.22 per eV per atom."]}, "run_times": {"this_calculation": ["PBE single point, 4 runs (3 atoms): from 4 s to 5 s (both of those: 847 k-points, spin-polarised, light settings) on 4 vCPUs (Intel Xeon), summing to 19 s.", "PBE relaxation (3 atoms, 1,125 k-points, 5 steps): 9 s on 4 vCPUs (Intel Xeon).", "PBE relaxation (3 atoms, 6,048 k-points, 5 steps): 6 s on 16 vCPUs (AMD EPYC).", "PBE single point with band energies (3 atoms, 1,352 k-points, bands at 540 k-points): 11 s on 4 vCPUs (Intel Xeon).", "Together these used 4.2 vCPU-minutes."]}}